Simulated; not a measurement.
{"formula": "PdGeO4", "space_group": "C2/m", "property": "point defect", "of": {"defect": "interstitial Pd"}, "method": {"name": "HSE06 supercell at one k-point, with the atoms held where r²SCAN+rVV10 left them after a search in PBEsol, and corrected for its size", "program": "VASP 6.6.1, with our DFT code for the band gap and the permittivities, and pydefect 0.10.1 for the correction"}, "notes": ["Charges from +4 to −2 were calculated, in a supercell of 72 atoms whose images lie 9.9 Å apart. There, at one mean-value k-point, away from Γ, VASP relaxed 18 defect structures with PBEsol, and then, with r²SCAN+rVV10, the best at each charge that the defect held. A relaxation stops, often at its first step in the second functional, once it is predicted to gain under 4 meV more in the first or 8 meV in the second, and that gain is counted. One that runs out of steps may have up to 50 meV left. The size correction (after Kumagai and Oba) uses a static permittivity of 3.7 to 14.9 by axis.", "Each charge's spin was chosen at a k-point that splits degenerate levels, and in PBEsol unless another came close there, so a higher one may be the true one. Only its likeliest places were calculated, so a lower one may have been missed. Only the nearest neighbours are listed, so longer bonds may be left out.", "In such a compound of Pd, HSE06's gap may be too wide as well as too narrow, and the levels' depths err with it.", "The remaining notes are on the crystal's structure and ground state.", "In our tests on compounds of Rh, Ir, Pd, Pt or Au with oxygen or a halogen, the gap in r²SCAN+rVV10 was typically 30 to 50% narrower than HSE06's, which may itself be too wide."], "caution": "Some of these results are doubtful; see the notes after them.", "values": {"host_band_gap_eV": 3.11, "stable_charges": null, "transition_levels": [{"charges": "+4/+3", "above_valence_band_eV": 0.24, "below_conduction_band_eV": 2.87}, {"charges": "+3/+2", "above_valence_band_eV": 0.86, "below_conduction_band_eV": 2.25}, {"charges": "+2/+1", "above_valence_band_eV": 2.48, "below_conduction_band_eV": 0.63}, {"charges": "+1/-1", "above_valence_band_eV": null, "below_conduction_band_eV": null}]}, "structure": {"cell": {"a": 8.943, "b": 2.937, "c": 5.132, "beta": 101}, "sites": [["Pd", "2a", 0, 0, 0], ["Ge", "2d", 0, 0.5, 0.5], ["O", "4i", 0.1097, 0, 0.3792], ["O", "4i", 0.3891, 0, 0.1441]], "relaxed_in": "r²SCAN+rVV10", "starting_structure": "a calculated one from the Alexandria database"}, "ground_state": {"method": "r²SCAN+rVV10", "program": "our DFT code", "energy_above_hull_meV_per_atom": 95, "magnetic_order": "none"}, "notes_on_the_results": {"notes": ["VASP then ran HSE06 on six of the defect's structures and on the perfect cell, with the atoms held. Those are the states that were stable in r²SCAN or might become so, with any other spin that lay lowest in PBEsol but that neither of the two could hold, and the hybrid hasn't tested any other charge. The valence-band top is the perfect cell's highest level, moved by r²SCAN's step from its k-point to the true top, and the gap of 3.1 eV is HSE06's by our DFT code.", "The study in r²SCAN has these doubts. At a charge of −1, but for the move of the conduction-band bottom to HSE06's, electrons are bound hardly more deeply than in the perfect crystal, if at all, and may lie on the host. So that charge isn't counted. Whether a charge more negative than +1 is stable isn't known, since that turns on an energy that this method can't give. The hybrid ran only on its structures, so a level beside a charge of −1 isn't settled here either.", "At a charge of 0 it was run only without spin, between two states that have spin. So a lower state there may have been missed, and the level that skips it isn't settled.", "As the Fermi level rises through the gap, the defect's charge seems to go from +4 to +3, then +2, then +1, then −1. (+4/+3) lies 0.24 eV above the valence-band top and 2.87 eV below the conduction-band bottom. (+3/+2) lies 0.86 eV above the valence-band top and 2.25 eV below the conduction-band bottom. (+2/+1) lies 2.48 eV above the valence-band top and 0.63 eV below the conduction-band bottom. (+1/−1) isn't settled, and came out 2.55 eV above the valence-band top and 0.56 eV below the conduction-band bottom. It takes more than one electron at once (negative U), and there the charge 0 lies 0.55 eV higher.", "Counting from the valence-band top, the study from r²SCAN+rVV10's energies, in the same gap, has (+4/+3) at 0.61 eV; (+3/+2) at 1.09 eV; (+2/+1) at 2.28 eV; (+1/−1) at 2.62 eV. Not all of that study's levels are settled.", "At a charge of +4, it has 6 O at 1.99 to 2.13 Å. At a charge of +3, with one unpaired electron and 63% of the atoms' spin on one Pd, it has 6 O at 2.02 to 2.32 Å. At a charge of +2, with two unpaired electrons and 67% of the atoms' spin on one Pd, it has 6 O at 2.09 to 2.25 Å. At a charge of +1, with one unpaired electron and 52% of the atoms' spin on one Pd, it has 6 O at 2.06 to 2.25 Å. At a charge of −1, with one unpaired electron and 61% of the atoms' spin on three Pd, it has 6 O at 2.06 to 2.32 Å.", "At a charge of −1, HSE06 leaves a force of 1.3 eV/Å, net of any in the perfect cell, on an atom, so that state might gain up to some tenths of an eV by relaxing.", "Where Pd has a partly filled d or f shell, its levels are less sure, since its structures and spins come from semilocal functionals, and a hybrid too can misplace such a shell. This method has missed carriers that trap themselves on low-spin Co in its oxides, so it may miss one on Pd here, and a level near a band edge may in truth be deeper. That near the valence-band top, and at so high a charge, (+4/+3) may not lie in the gap at all, given the error of the correction for the cell's size."], "on_the_method": {"known_error": "This sort of defect wasn't checked systematically, but donors' levels deeper than 0.1 eV were 0.3 eV from measured ones on average, and anion vacancies' 0.5 eV."}}, "run_times": {"this_property": ["Our DFT code, r²SCAN single point, 2 runs (6 atoms): 5 s (128 k-points) and 9 s (648 k-points) on 4 vCPUs (AMD EPYC).", "Our DFT code, r²SCAN single point with band energies, 3 runs (6 atoms, 128 k-points): from 6 s (bands at 45 k-points) to 8 s (bands at 235 k-points) on 4 vCPUs (AMD EPYC), summing to 20 s.", "Our DFT code, HSE06 single point with band energies (6 atoms, 128 k-points, bands at 4 k-points): 43 s on 16 vCPUs (AMD EPYC).", "Our DFT code, r²SCAN single point with band energies (6 atoms, 288 k-points, bands at 4 k-points): 7 s on 4 vCPUs (AMD EPYC).", "Our DFT code, r²SCAN DFPT Γ-point phonons, permittivity and Born charges with their ground state (6 atoms, 240 k-points, further k-points of its own for the field's response): 17 s on 16 vCPUs (AMD EPYC).", "pydefect, finite-size charge corrections, 25 runs: 2 to 4 s each on 4 vCPUs, summing to 62 s.", "Its runs, timed or not, include those on the perfect crystal, and the semilocal search for the defect's structures."]}}